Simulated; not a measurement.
{"formula": "PuS2Br2", "space_group": "C2/m", "property": "electric field gradients and quadrupole couplings", "method": {"name": "r²SCAN+rVV10", "program": "dft", "known_error": "In our tests on 74 crystals, none a known magnet or with a U, 83 quadrupole couplings lay typically 10% from the measured ones, but small ones can be far off, and in four salts with nearly degenerate d orbitals Fe's Mössbauer splittings were mostly 1.6 to 3 times too large."}, "notes": ["The gradients are for atoms at rest. Vzz is the tensor's principal value of largest size. A coupling is the size of eQVzz/h, for the isotope's tabulated quadrupole moment Q (Stone, IAEA, INDC(NDS)-0833, 2021). A site's number counts its element's sites in the structure's order.", "Spin–orbit coupling is left out, which can move the gradients at and beside Pu. In our tests it moved some heavy elements' by next to nothing, and Bi's in Bi₂Se₃ by over half.", "The gradients are those of the magnetic state, whose order, uneven filling of the orbitals or slight distortion can give a site a gradient or an asymmetry that the structure's symmetry forbids. Where it makes a site's atoms differ, the largest is given. An NQR line leaves out the hyperfine field of that order, which would split it.", "The remaining notes are on the crystal's structure and ground state.", "A partly filled 5f shell has several states in r²SCAN, and a calculation can end in one that is up to 0.1 eV per atom above the lowest, with another gap and another ranking of the magnetic orders.", "r²SCAN puts the filled 5f levels of plutonium too high and the empty ones too low, so the real gap may be much wider than r²SCAN's, as it was by 1.5 to 2 eV in our tests of three dioxides.", "r²SCAN+rVV10 can choose the wrong magnetic order, or give one to a crystal that really has none."], "caution": "Some of these results are doubtful; see the notes after them.", "values": {"sites": {"Pu": {"Vzz_1e21_V_per_m2": null}, "S1": {"Vzz_1e21_V_per_m2": 20.3, "asymmetry": 0.23, "isotope": "33S", "quadrupole_coupling_size_MHz": 34.0, "highest_NQR_line_MHz": 17.2}, "S2": {"Vzz_1e21_V_per_m2": 20.4, "asymmetry": 0.03, "isotope": "33S", "quadrupole_coupling_size_MHz": 34.3, "highest_NQR_line_MHz": 17.2}, "Br": {"Vzz_1e21_V_per_m2": -9.3, "asymmetry": 0.85, "Vzz_axis": "at 86° to its shortest bond (to Pu)", "isotope": "79Br", "quadrupole_coupling_size_MHz": 69.4, "highest_NQR_line_MHz": 38.6}}}, "structure": {"cell": {"a": 7.147, "b": 12.669, "c": 6.976, "beta": 111.66}, "sites": [["Pu", "4g", 0, 0.1478, 0], ["S", "4i", 0.1169, 0, 0.3113], ["S", "4i", 0.3051, 0, 0.1516], ["Br", "8j", 0.2618, 0.3068, 0.249]], "relaxed_in": "r²SCAN+rVV10", "starting_structure": "a calculated one from the Alexandria database"}, "ground_state": {"method": "r²SCAN+rVV10", "program": "dft", "energy_above_hull_meV_per_atom": 22, "magnetic_order": "antiferromagnetic", "kind_of_order_is_decided_in_this_method": false}, "notes_on_the_results": {"notes": ["In 10²¹ V/m², Vzz comes out as +13.7 (asymmetry 0.73) at Pu. That isn't given as a value, since the f shell may be partly filled, and this calculation can't be relied on for which of its orbitals are filled.", "By Löwdin's projections, Br's p orbital along the axis of Vzz holds 1.81 electrons, and the two across it 1.72 each on average. These counts move charge from anions to cations, so they compare only between sites with like neighbours, and to about 0.03 electron. In our tests an imbalance of under 0.2 electron followed the gradient poorly.", "Where the asymmetry is near 1, Vzz's sign and axis say little.", "The remaining notes are on the crystal's structure and ground state.", "The ground state's moments on plutonium are the spins alone, without the orbital moments that spin–orbit coupling brings. The real moments on plutonium, and their order, may be quite different, or they may vanish.", "The magnetic order is undecided, since the lowest states are too close to rank with confidence."]}, "run_times": {"this_property": ["r²SCAN+rVV10 single point with electric field gradients (20 atoms, 80 k-points, spin-polarised): 78 s on 16 vCPUs (Intel Xeon).", "r²SCAN+rVV10 single point (20 atoms, 80 k-points, spin-polarised): 87 s on 16 vCPUs (Intel Xeon).", "Together these used 44 vCPU-minutes."]}}